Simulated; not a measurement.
{"series": "Core levels after adsorption of HfCp(NMe2)3 on hydroxylated SiO₂", "what_changes": "its form and face", "about": "These values are gathered from the members' own records, and the series may have further members that aren't given here. A pair of members is compared in the methods that have both. The methods disagree on it if two put it in opposite orders, each by more than any stated margin, and it's otherwise too close to tell if one is within that margin. Signs are counted likewise. A percentage is null where the mean size is within the margin. Agreement between methods doesn't show that they're right.", "quantities": [{"quantity": "Hf 4f7/2 binding energy from the clean face's vacuum level, in eV", "methods_and_checks": ["Plane-wave PAW DFT in VASP 6.6.1, as the difference of total energies with and without a core hole, corrected on a surface for the hole's periodic images. Each functional takes the same structure, which r²SCAN+rVV10 in our DFT code relaxed, mostly from a learned potential's proposal. Each element's binding energies are tied to one measured line, so the functionals' agreement on their size shows little, and it's their changes between members that test them. The runs have a frozen core, and on our test molecules r²SCAN's 2p shifts of Al, Si, P and S were on average 6 to 7% larger than all-electron PySCF's, by up to 0.6 eV, and some metals' were off by as large a share or more. A small shift whose initial- and final-state parts nearly cancel can be off by a larger one. A member with unlike atoms of an element gives the sort that its note names. Unless the quantity names an element, that atom can be of another element from one member to the next, as the one that binds comes first. Outside metals each face has its own zero, its vacuum level, so a change of binding energy between faces includes that of their potentials, and spectra wouldn't show it as it stands. Members can differ in their site and coverage, and their own records have the known errors."], "members": [{"member": "α-cristobalite SiO₂(101) with 4.9 single silanols per nm²", "note": "4f7/2 of Hf in HfCp(NMe2)3 (which has no bond to the surface), bonded to 3 N and 5 C; its sort is unchecked against measurements", "r²SCAN": 21.22, "HSE06": 21.14, "PBEsol": 20.93}, {"member": "amorphous SiO₂ with 4.1 OH per nm²", "note": "4f7/2 of Hf in HfCp(NMe2)3 (which has no bond to the surface), bonded to 3 N and 5 C; its sort is unchecked against measurements", "r²SCAN": 21.34, "HSE06": 21.29, "PBEsol": 21.03}], "agreement": {"margin": 0.1, "all methods": {"on_each_member's_sign": {"agree": 2, "disagree": 0}, "on_each_pair's_order": {"agree": 0, "disagree": 0, "too_close_to_tell": 1}}, "HSE06 against r²SCAN": {"on_each_member's_sign": {"agree": 2, "disagree": 0}, "on_each_pair's_order": {"agree": 1, "disagree": 0}, "mean_difference": -0.065, "mean_absolute_difference_as_percent_of_the_mean_size": 0.3, "mean_absolute_difference_in_changes_between_members_as_percent_of_their_mean_size": 25.0}, "PBEsol against r²SCAN": {"on_each_member's_sign": {"agree": 2, "disagree": 0}, "on_each_pair's_order": {"agree": 0, "disagree": 0, "too_close_to_tell": 1}, "mean_difference": -0.3, "mean_absolute_difference_as_percent_of_the_mean_size": 1.4, "mean_absolute_difference_in_changes_between_members_as_percent_of_their_mean_size": 16.7}}}, {"quantity": "shift from free HfCp(NMe2)3's Hf bonded to 3 N and 5 C, in eV", "methods_and_checks": ["Plane-wave PAW DFT in VASP 6.6.1, as the difference of total energies with and without a core hole, corrected on a surface for the hole's periodic images. Each functional takes the same structure, which r²SCAN+rVV10 in our DFT code relaxed, mostly from a learned potential's proposal. Each element's binding energies are tied to one measured line, so the functionals' agreement on their size shows little, and it's their changes between members that test them. The runs have a frozen core, and on our test molecules r²SCAN's 2p shifts of Al, Si, P and S were on average 6 to 7% larger than all-electron PySCF's, by up to 0.6 eV, and some metals' were off by as large a share or more. A small shift whose initial- and final-state parts nearly cancel can be off by a larger one. A member with unlike atoms of an element gives the sort that its note names. Unless the quantity names an element, that atom can be of another element from one member to the next, as the one that binds comes first. Outside metals each face has its own zero, its vacuum level, so a change of binding energy between faces includes that of their potentials, and spectra wouldn't show it as it stands. Members can differ in their site and coverage, and their own records have the known errors."], "members": [{"member": "α-cristobalite SiO₂(101) with 4.9 single silanols per nm²", "note": "4f7/2 of Hf in HfCp(NMe2)3 (which has no bond to the surface), bonded to 3 N and 5 C; counted from free HfCp(NMe2)3's Hf bonded to 3 N and 5 C; its sort is unchecked against measurements", "r²SCAN": 0.77, "HSE06": 0.76, "PBEsol": 0.75}, {"member": "amorphous SiO₂ with 4.1 OH per nm²", "note": "4f7/2 of Hf in HfCp(NMe2)3 (which has no bond to the surface), bonded to 3 N and 5 C; counted from free HfCp(NMe2)3's Hf bonded to 3 N and 5 C; its sort is unchecked against measurements", "r²SCAN": 0.89, "HSE06": 0.9, "PBEsol": 0.86}], "agreement": {"margin": 0.1, "all methods": {"on_each_member's_sign": {"agree": 2, "disagree": 0}, "on_each_pair's_order": {"agree": 1, "disagree": 0}}, "HSE06 against r²SCAN": {"on_each_member's_sign": {"agree": 2, "disagree": 0}, "on_each_pair's_order": {"agree": 1, "disagree": 0}, "mean_difference": 0.0, "mean_absolute_difference_as_percent_of_the_mean_size": 1.2, "mean_absolute_difference_in_changes_between_members_as_percent_of_their_mean_size": 16.7}, "PBEsol against r²SCAN": {"on_each_member's_sign": {"agree": 2, "disagree": 0}, "on_each_pair's_order": {"agree": 1, "disagree": 0}, "mean_difference": -0.025, "mean_absolute_difference_as_percent_of_the_mean_size": 3.0, "mean_absolute_difference_in_changes_between_members_as_percent_of_their_mean_size": 8.3}}}, {"quantity": "N 1s binding energy from the clean face's vacuum level, in eV", "methods_and_checks": ["Plane-wave PAW DFT in VASP 6.6.1, as the difference of total energies with and without a core hole, corrected on a surface for the hole's periodic images. Each functional takes the same structure, which r²SCAN+rVV10 in our DFT code relaxed, mostly from a learned potential's proposal. Each element's binding energies are tied to one measured line, so the functionals' agreement on their size shows little, and it's their changes between members that test them. The runs have a frozen core, and on our test molecules r²SCAN's 2p shifts of Al, Si, P and S were on average 6 to 7% larger than all-electron PySCF's, by up to 0.6 eV, and some metals' were off by as large a share or more. A small shift whose initial- and final-state parts nearly cancel can be off by a larger one. A member with unlike atoms of an element gives the sort that its note names. Unless the quantity names an element, that atom can be of another element from one member to the next, as the one that binds comes first. Outside metals each face has its own zero, its vacuum level, so a change of binding energy between faces includes that of their potentials, and spectra wouldn't show it as it stands. Members can differ in their site and coverage, and their own records have the known errors."], "members": [{"member": "α-cristobalite SiO₂(101) with 4.9 single silanols per nm²", "note": "1s of N in HfCp(NMe2)3 (which has no bond to the surface), bonded to 2 C and Hf; its sort is unchecked against measurements", "r²SCAN": 403.62, "HSE06": 403.66, "PBEsol": 403.79}, {"member": "amorphous SiO₂ with 4.1 OH per nm²", "note": "1s of N in HfCp(NMe2)3 (which has no bond to the surface), bonded to 2 C and Hf; its sort is unchecked against measurements", "r²SCAN": 403.45, "HSE06": 403.49, "PBEsol": 403.6}], "agreement": {"margin": 0.1, "all methods": {"on_each_member's_sign": {"agree": 2, "disagree": 0}, "on_each_pair's_order": {"agree": 1, "disagree": 0}}, "HSE06 against r²SCAN": {"on_each_member's_sign": {"agree": 2, "disagree": 0}, "on_each_pair's_order": {"agree": 1, "disagree": 0}, "mean_difference": 0.04, "mean_absolute_difference_as_percent_of_the_mean_size": 0.0, "mean_absolute_difference_in_changes_between_members_as_percent_of_their_mean_size": 0.0}, "PBEsol against r²SCAN": {"on_each_member's_sign": {"agree": 2, "disagree": 0}, "on_each_pair's_order": {"agree": 1, "disagree": 0}, "mean_difference": 0.16, "mean_absolute_difference_as_percent_of_the_mean_size": 0.0, "mean_absolute_difference_in_changes_between_members_as_percent_of_their_mean_size": 11.8}}}, {"quantity": "shift from free HfCp(NMe2)3's N bonded to 2 C and Hf, in eV", "methods_and_checks": ["Plane-wave PAW DFT in VASP 6.6.1, as the difference of total energies with and without a core hole, corrected on a surface for the hole's periodic images. Each functional takes the same structure, which r²SCAN+rVV10 in our DFT code relaxed, mostly from a learned potential's proposal. Each element's binding energies are tied to one measured line, so the functionals' agreement on their size shows little, and it's their changes between members that test them. The runs have a frozen core, and on our test molecules r²SCAN's 2p shifts of Al, Si, P and S were on average 6 to 7% larger than all-electron PySCF's, by up to 0.6 eV, and some metals' were off by as large a share or more. A small shift whose initial- and final-state parts nearly cancel can be off by a larger one. A member with unlike atoms of an element gives the sort that its note names. Unless the quantity names an element, that atom can be of another element from one member to the next, as the one that binds comes first. Outside metals each face has its own zero, its vacuum level, so a change of binding energy between faces includes that of their potentials, and spectra wouldn't show it as it stands. Members can differ in their site and coverage, and their own records have the known errors."], "members": [{"member": "α-cristobalite SiO₂(101) with 4.9 single silanols per nm²", "note": "1s of N in HfCp(NMe2)3 (which has no bond to the surface), bonded to 2 C and Hf; counted from free HfCp(NMe2)3's N bonded to 2 C and Hf (the mean of 3 such atoms, at 402.88 eV in r²SCAN, which lie from 402.71 to 402.98); its sort is unchecked against measurements", "r²SCAN": 0.74, "HSE06": 0.78, "PBEsol": 0.71}, {"member": "amorphous SiO₂ with 4.1 OH per nm²", "note": "1s of N in HfCp(NMe2)3 (which has no bond to the surface), bonded to 2 C and Hf; counted from free HfCp(NMe2)3's N bonded to 2 C and Hf (the mean of 3 such atoms, at 402.88 eV in r²SCAN, which lie from 402.71 to 402.98); its sort is unchecked against measurements", "r²SCAN": 0.58, "HSE06": 0.62, "PBEsol": 0.52}], "agreement": {"margin": 0.1, "all methods": {"on_each_member's_sign": {"agree": 2, "disagree": 0}, "on_each_pair's_order": {"agree": 1, "disagree": 0}}, "HSE06 against r²SCAN": {"on_each_member's_sign": {"agree": 2, "disagree": 0}, "on_each_pair's_order": {"agree": 1, "disagree": 0}, "mean_difference": 0.04, "mean_absolute_difference_as_percent_of_the_mean_size": 6.1, "mean_absolute_difference_in_changes_between_members_as_percent_of_their_mean_size": 0.0}, "PBEsol against r²SCAN": {"on_each_member's_sign": {"agree": 2, "disagree": 0}, "on_each_pair's_order": {"agree": 1, "disagree": 0}, "mean_difference": -0.045, "mean_absolute_difference_as_percent_of_the_mean_size": 6.8, "mean_absolute_difference_in_changes_between_members_as_percent_of_their_mean_size": 18.7}}}, {"quantity": "C 1s binding energy from the clean face's vacuum level, in eV", "methods_and_checks": ["Plane-wave PAW DFT in VASP 6.6.1, as the difference of total energies with and without a core hole, corrected on a surface for the hole's periodic images. Each functional takes the same structure, which r²SCAN+rVV10 in our DFT code relaxed, mostly from a learned potential's proposal. Each element's binding energies are tied to one measured line, so the functionals' agreement on their size shows little, and it's their changes between members that test them. The runs have a frozen core, and on our test molecules r²SCAN's 2p shifts of Al, Si, P and S were on average 6 to 7% larger than all-electron PySCF's, by up to 0.6 eV, and some metals' were off by as large a share or more. A small shift whose initial- and final-state parts nearly cancel can be off by a larger one. A member with unlike atoms of an element gives the sort that its note names. Unless the quantity names an element, that atom can be of another element from one member to the next, as the one that binds comes first. Outside metals each face has its own zero, its vacuum level, so a change of binding energy between faces includes that of their potentials, and spectra wouldn't show it as it stands. Members can differ in their site and coverage, and their own records have the known errors."], "members": [{"member": "α-cristobalite SiO₂(101) with 4.9 single silanols per nm²", "note": "1s of C in HfCp(NMe2)3 (which has no bond to the surface), bonded to H, 2 C and Hf; its sort is unchecked against measurements", "r²SCAN": 290.3, "HSE06": 290.4, "PBEsol": 290.33}, {"member": "amorphous SiO₂ with 4.1 OH per nm²", "note": "1s of C in HfCp(NMe2)3 (which has no bond to the surface), bonded to 3 H and N; its sort is unchecked against measurements", "r²SCAN": 290.91, "HSE06": 290.92, "PBEsol": 290.85}]}, {"quantity": "shift from free HfCp(NMe2)3's C bonded to H, 2 C and Hf, in eV", "methods_and_checks": ["Plane-wave PAW DFT in VASP 6.6.1, as the difference of total energies with and without a core hole, corrected on a surface for the hole's periodic images. Each functional takes the same structure, which r²SCAN+rVV10 in our DFT code relaxed, mostly from a learned potential's proposal. Each element's binding energies are tied to one measured line, so the functionals' agreement on their size shows little, and it's their changes between members that test them. The runs have a frozen core, and on our test molecules r²SCAN's 2p shifts of Al, Si, P and S were on average 6 to 7% larger than all-electron PySCF's, by up to 0.6 eV, and some metals' were off by as large a share or more. A small shift whose initial- and final-state parts nearly cancel can be off by a larger one. A member with unlike atoms of an element gives the sort that its note names. Unless the quantity names an element, that atom can be of another element from one member to the next, as the one that binds comes first. Outside metals each face has its own zero, its vacuum level, so a change of binding energy between faces includes that of their potentials, and spectra wouldn't show it as it stands. Members can differ in their site and coverage, and their own records have the known errors."], "members": [{"member": "α-cristobalite SiO₂(101) with 4.9 single silanols per nm²", "note": "1s of C in HfCp(NMe2)3 (which has no bond to the surface), bonded to H, 2 C and Hf; counted from free HfCp(NMe2)3's C bonded to H, 2 C and Hf; its sort is unchecked against measurements", "r²SCAN": 0.37, "HSE06": 0.37, "PBEsol": 0.34}, {"member": "amorphous SiO₂ with 4.1 OH per nm²", "note": "1s of C in HfCp(NMe2)3 (which has no bond to the surface), bonded to H, 2 C and Hf; counted from free HfCp(NMe2)3's C bonded to H, 2 C and Hf; its sort is unchecked against measurements", "r²SCAN": 0.65, "HSE06": 0.66, "PBEsol": 0.61}], "agreement": {"margin": 0.1, "all methods": {"on_each_member's_sign": {"agree": 2, "disagree": 0}, "on_each_pair's_order": {"agree": 1, "disagree": 0}}, "HSE06 against r²SCAN": {"on_each_member's_sign": {"agree": 2, "disagree": 0}, "on_each_pair's_order": {"agree": 1, "disagree": 0}, "mean_difference": 0.005, "mean_absolute_difference_as_percent_of_the_mean_size": 1.0, "mean_absolute_difference_in_changes_between_members_as_percent_of_their_mean_size": 3.6}, "PBEsol against r²SCAN": {"on_each_member's_sign": {"agree": 2, "disagree": 0}, "on_each_pair's_order": {"agree": 1, "disagree": 0}, "mean_difference": -0.035, "mean_absolute_difference_as_percent_of_the_mean_size": 6.9, "mean_absolute_difference_in_changes_between_members_as_percent_of_their_mean_size": 3.6}}}, {"quantity": "shift from free HfCp(NMe2)3's C bonded to 3 H and N, in eV", "methods_and_checks": ["Plane-wave PAW DFT in VASP 6.6.1, as the difference of total energies with and without a core hole, corrected on a surface for the hole's periodic images. Each functional takes the same structure, which r²SCAN+rVV10 in our DFT code relaxed, mostly from a learned potential's proposal. Each element's binding energies are tied to one measured line, so the functionals' agreement on their size shows little, and it's their changes between members that test them. The runs have a frozen core, and on our test molecules r²SCAN's 2p shifts of Al, Si, P and S were on average 6 to 7% larger than all-electron PySCF's, by up to 0.6 eV, and some metals' were off by as large a share or more. A small shift whose initial- and final-state parts nearly cancel can be off by a larger one. A member with unlike atoms of an element gives the sort that its note names. Unless the quantity names an element, that atom can be of another element from one member to the next, as the one that binds comes first. Outside metals each face has its own zero, its vacuum level, so a change of binding energy between faces includes that of their potentials, and spectra wouldn't show it as it stands. Members can differ in their site and coverage, and their own records have the known errors."], "members": [{"member": "α-cristobalite SiO₂(101) with 4.9 single silanols per nm²", "note": "1s of C in HfCp(NMe2)3 (which has no bond to the surface), bonded to 3 H and N; counted from free HfCp(NMe2)3's C bonded to 3 H and N; its sort is unchecked against measurements", "r²SCAN": 0.61, "HSE06": 0.59, "PBEsol": 0.61}, {"member": "amorphous SiO₂ with 4.1 OH per nm²", "note": "1s of C in HfCp(NMe2)3 (which has no bond to the surface), bonded to 3 H and N; counted from free HfCp(NMe2)3's C bonded to 3 H and N; its sort is unchecked against measurements", "r²SCAN": 0.16, "HSE06": 0.16, "PBEsol": 0.12}], "agreement": {"margin": 0.1, "all methods": {"on_each_member's_sign": {"agree": 2, "disagree": 0}, "on_each_pair's_order": {"agree": 1, "disagree": 0}}, "HSE06 against r²SCAN": {"on_each_member's_sign": {"agree": 2, "disagree": 0}, "on_each_pair's_order": {"agree": 1, "disagree": 0}, "mean_difference": -0.01, "mean_absolute_difference_as_percent_of_the_mean_size": 2.6, "mean_absolute_difference_in_changes_between_members_as_percent_of_their_mean_size": 4.4}, "PBEsol against r²SCAN": {"on_each_member's_sign": {"agree": 2, "disagree": 0}, "on_each_pair's_order": {"agree": 1, "disagree": 0}, "mean_difference": -0.02, "mean_absolute_difference_as_percent_of_the_mean_size": 5.2, "mean_absolute_difference_in_changes_between_members_as_percent_of_their_mean_size": 8.9}}}]}